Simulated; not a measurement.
{"formula": "BaSc2F8", "space_group": "C2", "property": "elastic stiffness", "method": {"name": "r²SCAN, from the stresses under strains of about 1% with the atoms relaxed, at 0 K", "program": "dft", "known_error": "In our tests of r²SCAN on semiconductors and insulators without moments, the bulk modulus was typically 6% from the measured one (167 crystals), and the shear modulus 4%, mostly too high (57)."}, "notes": ["The constants are the independent ones, in Voigt's notation, with x along a and y in the plane of a and b.", "The first three moduli are a polycrystal's, as Hill's means of Reuss's and Voigt's bounds, and they give the sound speeds and the Debye temperature. The hydrostatic bulk modulus is a single crystal's, in the limit of zero pressure. The minimum conductivity is Cahill's estimate of what vibrations alone would carry in the same solid fully disordered, at high temperature, and isn't the crystal's.", "An elastically stable crystal can still have unstable vibrations.", "The remaining notes are on the crystal's structure and ground state.", "The gap of a halide in r²SCAN is typically 25 to 35% too narrow, by our tests."], "caution": "The crystal's structure or ground state is in some doubt; see the notes after the results.", "structure": {"cell": {"a": 14.132, "b": 4.801, "c": 4.908, "beta": 100.45}, "sites": [["Ba", "2a", 0, 0, 0], ["Sc", "4c", 0.1909, 0.6351, 0.7115], ["F", "4c", 0.0836, 0.4651, 0.8593], ["F", "4c", 0.0965, 0.8905, 0.5067], ["F", "4c", 0.2002, 0.3684, 0.4047], ["F", "4c", 0.2013, 0.9147, 0.0374]], "relaxed_in": "r²SCAN", "starting_structure": "a calculated one from the Alexandria database"}, "values": {"bulk_modulus_GPa": 48.0, "shear_modulus_GPa": 24.2, "young_modulus_GPa": 62.3, "poisson_ratio": 0.28, "elastically_stable": true, "elastic_constants_GPa": {"C11": 81.7, "C12": 36.1, "C13": 26.8, "C22": 74.5, "C23": 35.3, "C33": 84.8, "C44": 34.6, "C55": 23.9, "C66": 27.5, "C15": -14.5, "C25": -6.7, "C35": 7.3, "C46": -14.0}, "density_g_per_cm3": 3.85, "hydrostatic_bulk_modulus_GPa": 47.4, "bulk_modulus_bounds_GPa": [47.4, 48.6], "shear_modulus_bounds_GPa": [21.8, 26.7], "universal_anisotropy_index": 1.2, "bulk_over_shear_modulus": 1.98, "young_moduli_along_x_y_z_GPa": [55.3, 50.5, 59.7], "linear_compressibilities_along_x_y_z_per_TPa": [8.06, 7.24, 5.79], "longitudinal_sound_speed_km_per_s": 4.57, "transverse_sound_speed_km_per_s": 2.51, "mean_sound_speed_km_per_s": 2.8, "debye_temperature_K": 339, "minimum_lattice_thermal_conductivity_W_per_m_K": 0.88}, "ground_state": {"method": "r²SCAN", "program": "dft", "energy_above_hull_meV_per_atom": 23, "magnetic_order": "none"}, "notes_on_the_results": {"notes": ["The remaining notes are on the crystal's structure and ground state.", "Another structure of this formula, one built by analogy with a form of BaY₂F₈, in space group C2/m, lies 7 meV per atom below the crystal."]}, "run_times": {"this_property": ["r²SCAN relaxation in a fixed cell for the elastic constants, 9 runs (11 atoms, 120 k-points): from 8 s (2 steps) to 20 s (5 steps) on 16 vCPUs (AMD EPYC), summing to 2.1 min."]}}